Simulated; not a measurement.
{"formula": "Ho3Mn3Ga2Si", "space_group": "P-62m", "property": "surface energy and work function", "of": {"face": "(1 0 -1 0)", "terminations": ["Ho, with Ga at 0.47 Å and Mn at 1.09 Å beneath it as cut", "Ho, with Ga at 0.49 Å and Mn at 1.14 Å beneath it as cut"]}, "method": {"name": "r²SCAN on a slab", "program": "our DFT code", "known_error": "In our r²SCAN tests on four faces of Fe and Ni, work functions were 0.25 to 1.0 eV too low, and Fe's mean surface energy matched measurement; other magnets' are untested."}, "notes": ["The slab was started in the crystal's magnetic order, and no other was tried at the face.", "The surface stress is rough: in our test on one face of a metal, it went from 0.8 to 1.9 N/m with the mesh and the thickness.", "The moments are sizes, for each element's outermost atoms, however deep those lie. Each is within a sphere whose radius is about 0.4 of its atom's shortest bond, so a change in that bond at the face changes the value by that alone.", "The slab's two sides differ, so its energy and stress are their means, and any pair of numbers is in the order of the terminations.", "The slab is bare and stoichiometric. A learned potential (PET-OMat) chose its cut and starting positions, from which r²SCAN relaxed it, with its middle held. A reconstruction may have been missed, and no other thickness was tried.", "The remaining notes are on the crystal's structure and ground state.", "A real form can lie above another if it is made at high pressure or temperature. DFT can also misrank two forms, as r²SCAN puts rutile above anatase, and hcp Co above bcc.", "Ho is calculated as trivalent, with its 4f electrons held in the core, so their moment and levels are left out. Its PAW file is pslibrary's, regenerated with an added f projector that was set by agreement with VASP.", "r²SCAN can give a metal moments that are too large, or that the real one lacks, and can choose the wrong order.", "r²SCAN's large moments on Mn made several metals' volumes over 5% too large in our tests."], "caution": "The crystal's structure or ground state is in some doubt; see the notes after the results.", "values": {"mean_surface_energy_J_per_m2": 1.63, "work_function_eV": [3.32, 3.23], "mean_tensile_surface_stress_averaged_over_directions_N_per_m": 1.4, "outer_atoms_move_out_from_slab_middle_A": [{"Ho": -0.06}, {"Ho": -0.06}], "moment_within_spheres_of_topmost_atoms_μB": [{"Mn": 4.1}, {"Mn": 4.07}], "their_moment_within_spheres_in_the_crystal_μB": [{"Mn": 3.8}, {"Mn": 3.85}]}, "structure": {"cell": {"a": 7.047, "c": 4.115}, "sites": [["Ho", "3f", 0.4166, 0, 0], ["Mn", "3g", 0.7693, 0, 0.5], ["Ga", "2d", "1/3", "2/3", 0.5], ["Si", "1a", 0, 0, 0]], "relaxed_in": "r²SCAN", "starting_structure": "a calculated one from the Materials Project", "slab": {"atoms": 18, "thickness_A": 12.2, "surface_cell": {"a": 4.12, "b": 7.07, "gamma": 90.0}}}, "ground_state": {"method": "r²SCAN", "program": "our DFT code", "energy_above_hull_meV_per_atom": 26, "magnetic_order_without_4f_moments": "antiferromagnetic"}, "notes_on_the_results": {"notes": ["The cut breaks 13.7 Ho–Ga (2.96 Å), 13.7 Ho–Ho (3.66 to 3.71 Å), 13.7 Ho–Mn (3.21 to 3.25 Å) and 6.9 Mn–Ga (2.75 to 2.78 Å) bonds per nm², for the two new faces together.", "Another cut of this face gives 1.67 J/m², as the mean of its two sides.", "The remaining notes are on the crystal's structure and ground state.", "The crystal lies 26 meV per atom above another structure of this formula, one from the Materials Project in space group P-6.", "A non-collinear magnetic order, of which none was calculated, is likely to be lower.", "In its magnetic order, a distortion strains the crystal by up to 0.6% and shifts atoms by up to 0.03 Å, which is averaged out in the structure that is given."]}, "run_times": {"this_property": ["The learned potential PET-OMat, first guess at the structure, which DFT may not use (18 atoms): 17 s on 4 vCPUs (AMD EPYC).", "The learned potential PET-OMat, screening and relaxations of candidate slabs, 4 runs: from 28 s (at most 96 atoms, 1 face) to 4.0 min (at most 116 atoms, 2 faces) on 16 vCPUs (AMD EPYC), summing to 8.5 min.", "Our DFT code, r²SCAN relaxation in a fixed cell, 4 runs (spin-polarised, cell with vacuum): from 94 s (18 atoms, 54 k-points, 6 steps) to 8.1 min (54 atoms, 18 k-points, 6 steps) on 16 vCPUs, summing to 16 min.", "Our DFT code, r²SCAN single point, 8 runs (spin-polarised): from 1.9 min (18 atoms, 640 k-points) to 9.6 min (36 atoms, 56 k-points, cell with vacuum) on 16 vCPUs, summing to 39 min.", "Together these used 17 vCPU-hours.", "These runs were for 4 cuts of its faces together."]}}